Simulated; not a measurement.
{"formula": "Ca6Si3O11(OH)2", "space_group": "P-1", "property": "effective masses", "method": {"name": "r²SCAN without spin–orbit coupling or phonons, as the bare bands' conductivity masses, averaged over each edge's carriers at 300 K", "program": "The DFT code and BoltzTraP2 26.3.1", "known_error": "We have no test on bands as narrow as its holes', whose masses depend strongly on the functional, and whose real carriers often hop as small polarons, while in our tests the electrons' masses of 12 semiconductors were 8% off HSE06's."}, "notes": ["A carrier's mass is the harmonic mean over directions.", "The distance to the next band is the least at one k-point, among the states within 0.1 eV of the edge.", "A density-of-states mass gives the effective density of states at 300 K, and can lie under the conductivity mass where a band isn't parabolic.", "Values are capped at 50 mₑ. A heavier mass is only rough, and the interpolation's noise can make it far too light.", "The remaining notes are on the crystal's structure and ground state.", "The gap in r²SCAN is typically 20 to 30% too narrow, by our tests."], "values": {"electron_mass_mₑ": 0.55, "electron_masses_by_direction_mₑ": {"at 10° from c": 0.53, "at 16° from b": 0.55, "at 18° from the normal to the bc plane": 0.57}, "electron_density_of_states_mass_mₑ": 0.54, "effective_density_of_conduction_states_at_300_K_per_cm3": 9.9e+18, "conduction_bottom_at": "Γ", "distance_to_the_next_conduction_band_eV": 0.85, "hole_mass_mₑ": 26, "hole_masses_by_direction_mₑ": {"at 20° from [1−10]": 16, "at 21° from [110]": 26, "at 7° from the normal to the ab plane": "over 50"}, "hole_density_of_states_mass_mₑ": 14, "effective_density_of_valence_states_at_300_K_per_cm3": 1.4e+21, "valence_top_at": "Γ", "distance_to_the_next_valence_band_eV": 0.01}, "structure": {"cell": {"a": 6.815, "b": 6.923, "c": 12.852, "alpha": 90.95, "beta": 97.67, "gamma": 98.15}, "sites": [["Ca", "2i", 0.0636, 0.035, 0.3233], ["Ca", "2i", 0.0948, 0.4765, 0.7041], ["Ca", "2i", 0.1833, 0.8118, 0.1248], ["Ca", "2i", 0.3095, 0.7956, 0.5124], ["Ca", "2i", 0.3914, 0.4724, 0.2901], ["Ca", "2i", 0.4214, 0.8036, 0.899], ["H", "2i", 0.303, 0.9694, 0.7278], ["H", "2i", 0.434, 0.8859, 0.3238], ["Si", "2i", 0.1129, 0.2888, 0.0979], ["Si", "2i", 0.2155, 0.3006, 0.509], ["Si", "2i", 0.3105, 0.2824, 0.8841], ["O", "2i", 0.0222, 0.2171, 0.5659], ["O", "2i", 0.1101, 0.8102, 0.9473], ["O", "2i", 0.1173, 0.1824, 0.8038], ["O", "2i", 0.1156, 0.4907, 0.1641], ["O", "2i", 0.1416, 0.3718, 0.3911], ["O", "2i", 0.2437, 0.1547, 0.1776], ["O", "2i", 0.2471, 0.3329, 1], ["O", "2i", 0.2644, 0.8366, 0.7004], ["O", "2i", 0.3107, 0.7959, 0.3153], ["O", "2i", 0.3356, 0.4853, 0.5829], ["O", "2i", 0.3458, 0.1285, 0.4866], ["O", "2i", 0.3864, 0.4874, 0.8315], ["O", "2i", 0.4863, 0.147, 0.9092]], "relaxed_in": "r²SCAN", "starting_structure": "a measured one from the Crystallography Open Database"}, "ground_state": {"method": "r²SCAN", "program": "dft", "energy_above_hull_meV_per_atom": 0, "magnetic_order": "none"}, "notes_on_the_results": {"notes": ["Holes, whose edge lies at Γ: 15.9 mₑ at 20° from [1−10], 25.9 at 21° from [110] and 77 at 7° from the normal to the ab plane, with a harmonic mean of 26.2. Their density-of-states mass, with all bands and valleys, is 14.4 mₑ. At the edge's own wavevector, the next band lies 0.12 eV lower. Among the states within 0.1 eV of the edge, that vertical distance falls to about 0.01 eV."]}, "run_times": {"this_property": ["r²SCAN single point with band energies, 5 runs (48 atoms, 18 k-points): from 36 s (bands at 52 k-points) to 2.2 min (bands at 320 k-points) on 16 vCPUs (AMD EPYC), summing to 6.6 min.", "BoltzTraP2, band interpolation and Boltzmann transport (48 atoms, 13 bands, 463 irreducible k-points): 6 s on 4 vCPUs (Intel Xeon).", "Together these used 1.8 vCPU-hours."]}}